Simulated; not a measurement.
{"formula": "Zr4Mo2C3P3", "space_group": "C2/c", "property": "plasma frequency and Fermi velocity", "method": {"name": "r²SCAN", "program": "The DFT code and BoltzTraP2 26.3.1", "known_error": "In our tests on 28 metals, its plasma frequencies missed the measured ones by 13% in the median and were mostly too high, most of all in the magnets Fe and FeSn, at 1.7 and 2.6 times the measured."}, "notes": ["BoltzTraP2 interpolated the bands from 448 irreducible k-points. The sums over the Fermi surface are at 300 K, without spin–orbit coupling. The plasma frequency is Drude's, unscreened. All electrons are taken to have one mean free path λ, which isn't calculated. Correlations that make electrons heavier are left out."], "values": {"plasma_frequency_eV": 2.53, "rms_fermi_velocity_1e5_m_per_s": 3.55, "resistivity_times_mean_free_path_1e-16_ohm_m2": 28.6, "lowest_plasma_frequency_eV": 2.38, "highest_plasma_frequency_eV": 2.69, "resistivity_times_mean_free_path_along_best_axis_1e-16_ohm_m2": 25.0, "resistivity_times_mean_free_path_along_worst_axis_1e-16_ohm_m2": 33.2}, "structure": {"cell": {"a": 10.049, "b": 5.82, "c": 12.371, "beta": 105.54}, "sites": [["Zr", "8f", 0.1191, 0.0802, 0.1068], ["Zr", "8f", 0.2131, 0.0849, 0.3932], ["Mo", "8f", 0.0588, 0.4134, 0.9125], ["C", "4c", 0.25, 0.25, 0], ["C", "8f", 0.0826, 0.2516, 0.5001], ["P", "4e", 0, 0.8821, 0.25], ["P", "8f", 0.1514, 0.4322, 0.2511]], "relaxed_in": "r²SCAN", "starting_structure": "a calculated one from the Open Quantum Materials Database"}, "ground_state": {"method": "r²SCAN", "program": "dft", "energy_above_hull_meV_per_atom": 54, "magnetic_order": "none"}, "notes_on_the_results": {"notes": ["The plasma frequency is 2.69 eV at 2° from the normal to the bc plane, 2.53 along b and 2.38 at 2° from c, with a root mean square of 2.53. On their own k-mesh, these sums have 0.28 states per eV and atom at the Fermi level.", "The resistivity times λ is 25.0 × 10⁻¹⁶ Ω m² at 7° from a, 28.8 along b and 33.2 at 7° from the normal to the ab plane, with a harmonic mean of 28.6."]}, "run_times": {"this_property": ["r²SCAN single point with band energies, 5 runs (24 atoms, 144 k-points): from 23 s (bands at 72 k-points) to 45 s (bands at 320 k-points) on 16 vCPUs, summing to 3.0 min.", "BoltzTraP2, band interpolation and Boltzmann transport, 3 runs (24 atoms): from 3 s (7 bands, 72 irreducible k-points) to 3 s (8 bands, 448 irreducible k-points) on 4 vCPUs (AMD EPYC), summing to 9 s.", "Together these used 48 vCPU-minutes."]}}